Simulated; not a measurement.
{"title": "On InF₃(01-12), one In atom takes 2 hfac in exchange for the surface's halide", "sort": "ligand exchange", "process": "A model of a step in thermal atomic layer etching. Materials and reagents are varied systematically, so this pair needn't be a known or workable etch.", "surface": "InF₃(01-12). The reacting atom is one of the top In atoms, chosen for its low coordination. It starts with 6 F as neighbours, of which no F is terminal.", "notation": "Each energy is that of its equation's right side less the left, so it's negative where energy is released. What isn't in square brackets is a gas. hfac is hexafluoroacetylacetonate.", "series": [{"series": "On fluorides and fluorinated surfaces, a metal atom takes 2 hfac in exchange for the surface's halide", "what_changes": "the surface", "here": "InF₃(01-12)"}, {"series": "On InF₃(01-12), one In atom takes 2 of an anionic ligand in exchange for the surface's halide", "what_changes": "the ligand", "here": "hfac"}, {"series": "On InF₃(01-12), one In atom takes one hfac after another", "what_changes": "their number", "here": 2}], "method": {"slab": "The slab was cut from the crystal, at r²SCAN+rVV10's lattice, as a stoichiometric and nonpolar one whose ending the learned potential PET-MAD chose. Both its sides were relaxed in r²SCAN+rVV10 before its lowest atoms were held. As it relaxed, the face rebuilt itself, so that its top octahedra share edges in pairs, and none has a terminal F. For this record DFT relaxed all but the 24 held atoms of the slab's 96 (In₂₄F₇₂), in a periodic cell of 11.46 by 11.74 Å at 61° (1.17 nm²) that is 30 Å high.", "dft": "Plane-wave PAW DFT in our DFT code, with a cutoff of 570 eV (around which the plane waves fade out), the Γ point alone, Gaussian smearing of 0.02 eV and a dipole correction. Each gas is one molecule in a box, at the same cutoff. Structures were converged on r²SCAN+rVV10's own forces, to 0.03 eV/Å unless a doubt says otherwise, by our optimiser, in which a learned potential only chooses the next point. Each energy is then a single point with a search for lower electronic states, magnetic ones included. The values in HSE06-D3(BJ), rev-vdW-DF2, RPBE and ωB97M-V are such single points on r²SCAN+rVV10's structures, and not those methods' own minima or saddles. RPBE has no dispersion term, so can put a state that dispersion binds, as it does a large adsorbed molecule, far too high.", "search": "Each changed surface was searched with the potential PET-MAD-S 1.6, learned from r²SCAN without spin, with D3(BJ) added, in 144 to 480 relaxations from random starts, short hot dynamics, ligands placed anew and hops of anions. Only forms in which every ligand is whole and bonded to the reacting atom, and no other metal atom has moved by over 1.6 Å, were counted. Those counts include a deeper search, from new starts and with more moves of anions, for the surface with 2 hfac on its In atom and 2 F fewer and the surface without its In atom and 3 F. The vacancy was also searched without the limit on moves, which found nothing over 0.1 eV below the given form. More starts were then made from these states' forms and their relatives' (with other ligands, or more or fewer, on this slab or a like one), and most were first relaxed and ranked with a second learned potential. Such a start led DFT to the given form of [the surface with 2 hfac on its In atom and 2 F fewer] and [the surface without its In atom and 3 F]. This record's counts and times leave out that ranking, and the starts that weren't kept. Molecules' shapes and spins were searched with the learned potential OrbMol-v2. DFT relaxed the lowest one or few of each, and its own lowest is given. A lower form may exist.", "crystal": "The bulk crystal is InF₃ in the space group R-3c, relaxed in r²SCAN+rVV10, with a 5×5×5 mesh of k-points."}, "known_errors": ["This sort missed our check against the temperatures at which chlorosilanes and TiCl₄ begin to etch fluoride powders, which tests only an order. Over 17 cases, the energy of an atom's whole removal from one flat face in r²SCAN+rVV10 put 28 of 38 like pairs (74%) in the measured order, where the mark was 75% and chance gives 50%. Those cases rest on seven slabs, and no other ligand or sort of surface was tested.", "A search with twice the effort and another seed led DFT to a form of one of the changed surfaces over 0.1 eV lower in 11 of 46 repeated cases (by up to 1.33 eV). Those repeats were made without any deeper search. On halides, slabs with 1.5 to 2.1 times the atoms changed 12 cases' energies by 0.076 eV on average (2.1% of their mean size), and by at most 0.22. VASP, on the same structures and where it found the same total moments, changed 26 cases' energies by 0.035 eV on average (1.3% of their mean size), and by at most 0.18. A finer k-mesh changed 24 cases' energies by 0.007 eV on average (0.2% of their mean size), and by at most 0.08.", "With two or more ligands on the atom, one search alone can miss a far lower form. ", "Molecules and crystals passed our check of the changes between like cases, against measured or tabulated enthalpies, which include the vibrations that these energies lack. r²SCAN+rVV10's mean errors, with their shares of the enthalpies' mean size, were 0.17 eV (5%) for 19 sublimations of halides, 0.10 eV (9%) for 13 gaseous dimers and adducts, 0.31 eV (33%) for 9 gas reactions that each exchange two to four F for Cl (half of it from InF₃ alone) and 0.33 eV (35%) for 4 reactions that form gaseous acetylacetonates. In the first two groups its values mostly lie above the enthalpies. On r²SCAN+rVV10's structures the four shares were 4, 8, 50 and 52% in HSE06-D3(BJ); 11, 10, 39 and 46% in rev-vdW-DF2; 43, 42, 41 and 53% in RPBE; 4, 5, 35 and 24% in ωB97M-V.", "Energies are electronic ones, extrapolated to no smearing, with no zero-point, thermal or entropy terms and no spin–orbit coupling. They hold for this slab and coverage, and the slab's size wasn't varied for this case.", "These are differences between minima. No barrier was calculated, nor any decomposition of the ligands, and each gas is the one written molecule, though some would condense or form larger ones."], "doubts": ["Some of these results are doubtful; see the notes after them."], "values": [{"quantity": "energy to take up the last ligand from its acid", "definition": "[the surface with 1 hfac on its In atom and 1 F fewer] + Hhfac → [the surface with 2 hfac on its In atom and 2 F fewer] + HF", "eV": {"r²SCAN+rVV10": 0.19, "HSE06-D3(BJ)": 0.44, "rev-vdW-DF2": 0.34, "RPBE": 1.56, "ωB97M-V": 0.19}, "agreement": "The 4 methods with dispersion agree on the sign, and span 0.25 eV, or 132% of r²SCAN+rVV10's value. RPBE, without dispersion, has the same sign as r²SCAN+rVV10."}, {"quantity": "energy for the atom to leave with its ligands", "definition": "[the surface with 2 hfac on its In atom and 2 F fewer] → [the surface without its In atom and 3 F] + InF(hfac)₂", "eV": {"r²SCAN+rVV10": 3.72, "HSE06-D3(BJ)": 3.01, "rev-vdW-DF2": 2.65, "RPBE": -0.33, "ωB97M-V": 3.55}, "agreement": "The 4 methods with dispersion agree on the sign, and span 1.07 eV, or 29% of r²SCAN+rVV10's value. RPBE, without dispersion, has the opposite sign to r²SCAN+rVV10."}, {"quantity": "energy for the atom to leave as its plain halide", "definition": "[the starting surface] → [the surface without its In atom and 3 F] + InF₃", "eV": {"r²SCAN+rVV10": 4.86, "HSE06-D3(BJ)": 4.41, "rev-vdW-DF2": 3.85, "RPBE": 2.49, "ωB97M-V": 4.68}, "agreement": "The 4 methods with dispersion agree on the sign, and span 1.01 eV, or 21% of r²SCAN+rVV10's value. RPBE, without dispersion, has the same sign as r²SCAN+rVV10."}, {"quantity": "energy of the whole removal from this site", "definition": "[the starting surface] + 2 Hhfac → [the surface without its In atom and 3 F] + InF(hfac)₂ + 2 HF", "eV": {"r²SCAN+rVV10": 3.5, "HSE06-D3(BJ)": 3.12, "rev-vdW-DF2": 2.8, "RPBE": 1.82, "ωB97M-V": 3.31}, "agreement": "The 4 methods with dispersion agree on the sign, and span 0.70 eV, or 20% of r²SCAN+rVV10's value. RPBE, without dispersion, has the same sign as r²SCAN+rVV10."}, {"quantity": "energy of the whole removal from the bulk crystal", "definition": "[one In atom's share of the bulk crystal] + 2 Hhfac → InF(hfac)₂ + 2 HF", "eV": {"r²SCAN+rVV10": 2.31, "HSE06-D3(BJ)": 2.04, "rev-vdW-DF2": 1.89, "RPBE": 1.27, "ωB97M-V": 2.14}, "agreement": "The 4 methods with dispersion agree on the sign, and span 0.42 eV, or 18% of r²SCAN+rVV10's value. RPBE, without dispersion, has the same sign as r²SCAN+rVV10."}], "notes": ["In the search for the surface with 2 hfac on its In atom and 2 F fewer, the learned potential met a form 1.04 eV below the given one, in which a ligand was no longer bonded to the reacting atom, and which DFT didn't calculate. That form was passed over, so the state may be metastable.", "With 2 hfac, 1 of the surface's own F has gone to a new site, and that state's energy includes this, on which the methods can differ much."], "states": {"about": "All of these are r²SCAN+rVV10's, unless a key names another method. An atom's number is its place in the cell, and a bonded neighbour is any atom within about 1.3 times the sum of the covalent radii. A slab's gap and edges are those of the whole thin slab at its k-points, surface states and underside included, so they aren't the material's own. Where a molecule has no bound empty level, its LUMO is a state of its box. The dipole is the whole cell's, and is positive where its positive end is on top. Numbers differ from state to state. Positions are those of the reacting atom, its ligands and their bonded neighbours, or of the atoms around a vacancy, with the vacuum along +z.", "each": [{"state": "the starting surface", "formula": "In₂₄F₇₂", "bonded_neighbours_Å": {"In22": "F41 2.08, F42 2.08, F74 2.09, F86 2.09, F88 2.10, F91 2.13"}, "bonds_that_tie_it_to_the_surface_Å": {"In22": [2.08, 2.08, 2.09, 2.09, 2.1, 2.13]}, "bader_charges_e": {"In22": 2.23}, "gap_eV": {"r²SCAN+rVV10": 4.75, "HSE06-D3(BJ)": 6.19}, "band_edges_from_the_vacuum_eV": {"r²SCAN+rVV10": {"highest_filled": -9.62, "lowest_empty": -4.87}, "HSE06-D3(BJ)": {"highest_filled": -10.73, "lowest_empty": -4.55}}, "dipole_e_Å": -0.01, "positions_Å": "In22 2.01 -0.08 14.93; F41 0.46 1.10 15.64; F42 1.37 0.62 13.08; F74 3.32 1.38 15.64; F86 3.42 -1.03 13.72; F88 0.45 -1.48 14.90; F91 3.22 -1.28 16.20"}, {"state": "the surface with 1 hfac on its In atom and 1 F fewer", "formula": "In₂₄C₅HO₂F₇₇", "other_starts_relaxed_by_dft_lie_higher_by_eV": [0.08, 0.24], "bonded_neighbours_Å": {"In22": "F41 2.05, F42 2.06, F90 2.07, F87 2.10, F74 2.11, O108 2.12"}, "bonds_that_tie_it_to_the_surface_Å": {"In22": [2.05, 2.06, 2.07, 2.1, 2.11]}, "ligands'_bonds_to_metal_atoms_Å": ["hfac: O96–In24 2.12, O108–In22 2.12"], "rise_from_its_starting_place_Å": 0.08, "bader_charges_e": {"In22": 2.24, "O96": -1.21, "O108": -1.22, "sum over the ligands": -0.72}, "gap_eV": {"r²SCAN+rVV10": 2.78, "HSE06-D3(BJ)": 3.6}, "dipole_e_Å": 0.08}, {"state": "the surface with 2 hfac on its In atom and 2 F fewer", "formula": "In₂₄C₁₀H₂O₄F₈₂", "other_starts_relaxed_by_dft_lie_higher_by_eV": [0.19, 0.19, 0.41, 0.47], "bonded_neighbours_Å": {"In22": "F41 2.07, F73 2.07, F87 2.08, F85 2.08, O121 2.16, O95 2.32"}, "bonds_that_tie_it_to_the_surface_Å": {"In22": [2.07, 2.07, 2.08, 2.08]}, "ligands'_bonds_to_metal_atoms_Å": ["hfac: O95–In21 2.36, O95–In22 2.32, O107–In21 2.12", "hfac: O109–In24 2.10, O121–In22 2.16"], "rise_from_its_starting_place_Å": 0.16, "bader_charges_e": {"In22": 2.21, "O95": -1.23, "O107": -1.17, "O109": -1.22, "O121": -1.21, "sum over the ligands": -1.37}, "gap_eV": {"r²SCAN+rVV10": 2.69, "HSE06-D3(BJ)": 3.52}, "band_edges_from_the_vacuum_eV": {"r²SCAN+rVV10": {"highest_filled": -7.43, "lowest_empty": -4.74}, "HSE06-D3(BJ)": {"highest_filled": -7.94, "lowest_empty": -4.42}}, "dipole_e_Å": 0.03, "positions_Å": "In21 -1.13 2.71 14.87; In22 1.85 0.10 15.09; In24 4.49 -2.79 15.01; F41 1.46 0.68 13.14; F73 3.10 1.72 15.38; F85 3.42 -1.10 14.43; F87 0.45 -1.34 14.57; O95 -0.01 1.03 16.11; C96 -0.41 0.85 17.33; C97 -0.18 -0.52 18.01; F98 -1.28 -0.93 18.63; F99 0.19 -1.47 17.14; F100 0.78 -0.43 18.94; C101 -1.00 1.76 18.17; C102 -1.25 3.11 17.87; C103 -1.61 4.03 19.06; F104 -2.09 5.19 18.65; F105 -0.51 4.24 19.80; F106 -2.53 3.44 19.84; O107 -1.21 3.68 16.76; H108 -1.23 1.43 19.17; O109 4.74 -2.57 17.09; C110 5.21 -1.77 17.94; C111 6.45 -2.31 18.68; F112 7.13 -1.34 19.32; F113 6.07 -3.21 19.60; F114 7.28 -2.90 17.83; C115 4.72 -0.52 18.30; C116 3.57 0.05 17.76; C117 3.28 1.48 18.27; F118 4.18 2.35 17.77; F119 3.38 1.54 19.60; F120 2.06 1.88 17.93; O121 2.77 -0.49 16.95; H122 5.26 0.04 19.04"}, {"state": "Hhfac", "formula": "C₅H₂O₂F₆", "bonded_neighbours_Å": {"H1": "O14 1.01"}, "bader_charges_e": {"H1": 0.65, "O14": -1.16}}, {"state": "HF", "formula": "HF", "bonded_neighbours_Å": {"H1": "F2 0.92"}, "bader_charges_e": {"H1": 0.72, "F2": -0.72}}, {"state": "the surface without its In atom and 3 F", "formula": "In₂₃F₆₉", "other_starts_relaxed_by_dft_lie_higher_by_eV": [0.22, 0.49, 0.71, 0.75], "bonded_neighbours_Å": {"F41": "In21 2.05, In8 2.10", "In21": "F40 1.93, F34 2.05, F41 2.05, F81 2.09, F69 2.09", "F40": "In21 1.93", "F84": "In9 2.07, In23 2.17", "F72": "In20 2.10, In17 2.14", "In23": "F59 2.07, F75 2.09, F68 2.10, F87 2.10, F74 2.15, F84 2.17", "F87": "In23 2.10, In9 2.14", "In9": "F84 2.07, F77 2.09, F82 2.10, F88 2.10, F43 2.10, F87 2.14"}, "gap_eV": {"r²SCAN+rVV10": 3.93, "HSE06-D3(BJ)": 5.39}, "dipole_e_Å": -0.36, "positions_Å": "In9 -5.19 -0.58 14.92; In21 -0.12 1.24 14.42; In23 -7.16 -3.26 14.96; F40 -0.06 1.31 16.34; F41 1.30 0.51 13.12; F72 3.00 3.24 15.85; F84 -6.94 -1.30 14.07; F87 -6.02 -2.05 16.24"}, {"state": "InF(hfac)₂", "formula": "InC₁₀H₂O₄F₁₃", "bonded_neighbours_Å": {"In1": "F2 1.94, O15 2.13, O29 2.13, O3 2.13, O17 2.13"}, "bader_charges_e": {"In1": 2.08, "F2": -0.72, "O3": -1.19, "O15": -1.19, "O17": -1.19, "O29": -1.19}, "homo_lumo_gap_eV": {"r²SCAN+rVV10": 3.41, "HSE06-D3(BJ)": 4.25}, "positions_Å": "In1 11.36 10.77 10.50; F2 12.52 12.10 9.70; O3 9.42 11.63 10.72; C4 8.43 11.49 9.96; C5 7.24 12.38 10.37; F6 6.84 12.06 11.60; F7 7.60 13.66 10.36; F8 6.19 12.24 9.55; C9 8.30 10.65 8.85; C10 9.31 9.79 8.44; C11 9.05 8.86 7.24; F12 7.84 9.05 6.70; F13 9.97 9.08 6.30; F14 9.15 7.59 7.63; O15 10.46 9.63 8.94; H16 7.37 10.66 8.31; O17 12.50 9.00 10.83; C18 13.05 8.63 11.90; C19 13.90 7.36 11.72; F20 13.12 6.35 11.30; F21 14.50 6.98 12.85; F22 14.84 7.57 10.80; C23 12.95 9.20 13.17; C24 12.16 10.32 13.42; C25 12.08 10.85 14.87; F26 12.85 10.16 15.71; F27 12.47 12.13 14.90; F28 10.82 10.78 15.30; O29 11.46 10.98 12.62; H30 13.50 8.75 13.98"}, {"state": "InF₃", "formula": "InF₃", "bonded_neighbours_Å": {"In1": "F4 1.92, F3 1.92, F2 1.92"}, "bader_charges_e": {"In1": 2.05, "F4": -0.68}}]}, "notes_on_the_results": {"doubts": ["In the surface with 2 hfac on its In atom and 2 F fewer the ligands come within 2.9 Å of their periodic images, so its energy is that of a crowded layer."]}, "run_times": ["r²SCAN+rVV10 relaxation in our DFT code, with the learned potential PET-MAD choosing the steps, 19 runs (92 to 122 atoms): 27 to 286 s each on 16 vCPUs (AMD EPYC, AMD EPYC 9755, Intel Xeon).", "r²SCAN+rVV10 single point in our DFT code, with a search for lower electronic states, 19 runs (92 to 122 atoms): 34 to 197 s each on 16 vCPUs (AMD EPYC, AMD EPYC 9755, Intel Xeon).", "search for low forms with the learned potential PET-MAD and D3(BJ), 7 runs (92 to 122 atoms): 1,863 to 3,487 s each on 16 vCPUs (AMD EPYC).", "search for low forms with the learned potential PET-MAD and D3(BJ) (96 atoms): 1,426 s on 32 vCPUs (AMD EPYC).", "rev-vdW-DF2 single point in our DFT code, with a search for lower electronic states, 5 runs (92 to 122 atoms): 29 to 101 s each on 16 vCPUs (AMD EPYC, AMD EPYC 9755).", "RPBE single point in our DFT code, with a search for lower electronic states, 5 runs (92 to 122 atoms): 19 to 65 s each on 16 vCPUs (AMD EPYC, AMD EPYC 9755).", "HSE06-D3(BJ) single point in our DFT code, with a search for lower electronic states, 3 runs (92 to 109 atoms): 14 to 15 s each on one H200.", "ωB97M-V single point in our DFT code, with a search for lower electronic states, 3 runs (92 to 109 atoms): 20 to 52 s each on one H200.", "HSE06-D3(BJ) single point in our DFT code, with a search for lower electronic states, 2 runs (92 to 122 atoms): 12 to 15 s each on one H100.", "ωB97M-V single point in our DFT code, with a search for lower electronic states, 2 runs (92 to 122 atoms): 25 to 35 s each on one H100.", "search for a molecule's low forms with the learned potential OrbMol-v2, 4 runs (2 to 30 atoms): 16 to 354 s each on 8 vCPUs (AMD EPYC).", "r²SCAN+rVV10 relaxation of a molecule in our DFT code, with the learned potential OrbMol-v2 choosing the steps, 4 runs (2 to 30 atoms): 12 to 61 s each on 16 vCPUs (AMD EPYC).", "r²SCAN+rVV10 single point of a molecule in our DFT code, with a search for lower electronic states, 2 runs (15 to 30 atoms): 29 to 61 s each on 16 vCPUs (AMD EPYC).", "rev-vdW-DF2 single point of a molecule in our DFT code, with a search for lower electronic states, 2 runs (15 to 30 atoms): 20 to 39 s each on 16 vCPUs (AMD EPYC).", "RPBE single point of a molecule in our DFT code, with a search for lower electronic states, 2 runs (15 to 30 atoms): 13 to 29 s each on 16 vCPUs (AMD EPYC).", "HSE06-D3(BJ) single point of a molecule in our DFT code, with a search for lower electronic states (15 atoms): 19 s on one H200.", "ωB97M-V single point of a molecule in our DFT code, with a search for lower electronic states (15 atoms): 22 s on one H200.", "r²SCAN+rVV10 single point of a molecule in our DFT code, with a search for lower electronic states, 2 runs (2 to 4 atoms): 32 to 34 s each on 8 vCPUs (AMD EPYC).", "rev-vdW-DF2 single point of a molecule in our DFT code, with a search for lower electronic states, 2 runs (2 to 4 atoms): 18 to 21 s each on 8 vCPUs (AMD EPYC).", "RPBE single point of a molecule in our DFT code, with a search for lower electronic states, 2 runs (2 to 4 atoms): 9 to 11 s each on 8 vCPUs (AMD EPYC).", "HSE06-D3(BJ) single point of a molecule in our DFT code, with a search for lower electronic states, 2 runs (2 to 4 atoms): 19 to 23 s each on 8 vCPUs (AMD EPYC).", "ωB97M-V single point of a molecule in our DFT code, with a search for lower electronic states, 2 runs (2 to 4 atoms): 58 to 66 s each on 8 vCPUs (AMD EPYC).", "HSE06-D3(BJ) single point of a molecule in our DFT code, with a search for lower electronic states (30 atoms): 20 s on one H100.", "ωB97M-V single point of a molecule in our DFT code, with a search for lower electronic states (30 atoms): 35 s on one H100.", "r²SCAN+rVV10 single point of the bulk crystal in our DFT code, with a search for lower electronic states (8 atoms): 4 s on 16 vCPUs (AMD EPYC).", "rev-vdW-DF2 single point of the bulk crystal in our DFT code, with a search for lower electronic states (8 atoms): 5 s on 16 vCPUs (AMD EPYC).", "RPBE single point of the bulk crystal in our DFT code, with a search for lower electronic states (8 atoms): 4 s on 16 vCPUs (AMD EPYC).", "HSE06-D3(BJ) single point of the bulk crystal in our DFT code, with a search for lower electronic states (8 atoms): 83 s on 16 vCPUs (AMD EPYC).", "ωB97M-V single point of the bulk crystal in our DFT code, with a search for lower electronic states (8 atoms): 22 s on one H200."]}